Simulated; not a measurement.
{"material": "amorphous SiO₂/largely crystalline HfO₂ with an oxide layer of 50% P and 50% Zr", "family": "dipole layers between amorphous silica and largely crystalline hafnia", "design": {"dopant": "Zr", "codopant": "P", "share": 50}, "added_cations_1e14_per_cm2": {"P": 3.63, "Zr": 3.63}, "method": "Learned potentials made this structure. NEP89 quenched the two films, and PET-MAD relaxed them, and then, with every mass set to 25 u, melted the middle of the stack at 5000 K, held it at 3200 K for 4.5 ps, cooled it to 1400 K in 9 ps and then to 100 K, and relaxed it. r²SCAN at 500 eV (PAW, Γ point, dipole correction) then relaxed it for up to 12 steps, towards 0.12 eV/Å. Atoms tagged 0 stayed where the potentials put them, and those tagged 2 moved as one body. The undoped stacks' and crystalline oxides' values were calculated beforehand in the DFT code, with the same PAW files. A threshold shift is the vacuum step of a blank, which is the same stack with a layer of HfO₂, less this stack's. In trials with P alone, no chain of bonds joined the silica to the hafnia in 3 of 16 cells. The shift of such a cell is that of two separate faces with the oxide between them, and not of a bonded gate stack.", "check_against_measurements": "This method missed its check: for six elements, differences between mean shifts were 0.32 V off, where 0.25 was allowed and predicting no change gives 0.44. That supports a large change's direction, and not its size. The other quantities are unchecked. No measured shift was compared for P. No measured shift was compared for Zr.", "limits": "There is no silicon channel, gate metal or fixed charge, and the layer was put at the interface by hand. The potentials have no explicit long-range electrostatics. PET-MAD's energies favour large dipoles more than r²SCAN's do, so it probably exaggerates differences between layers. The slab's free faces can set its gap. The melt's height is fixed by an assumed volume for each oxide, which the added thickness mostly repeats.", "note": "This is one small glass. Its step scatters from glass to glass by 0.6 to 1.2 V, depending on the layer, so only the mean of many is a prediction. A state's shares are as the DFT code divides it among the atoms, and another division would give other shares.", "zero_of_the_shifts": "The blank only adds HfO₂ to HfO₂, which should shift nothing, yet its vacuum step lies 0.26 ± 0.05 V from that of the stack with no layer, for an unknown cause. So the zero of these shifts is unsure by about that much, and those from the blank were mostly more negative than the measured ones.", "threshold_shift_of_all_cells_V": {"mean": -0.347, "standard_error": 0.082, "cells": 127, "mean_from_the_stack_with_no_layer": -0.082}, "r2SCAN": {"vacuum_step_hafnia_less_silica_eV": -1.288, "slab_gap_eV": 4.295, "highest_filled_state_shares": {"Si": 0.0, "O": 0.95, "Hf": 0.05, "P": 0.0, "Zr": 0.0}, "lowest_empty_state_shares": {"Si": 0.0, "O": 0.33, "Hf": 0.12, "P": 0.02, "Zr": 0.52}, "threshold_shift_V": -0.328, "largest_force_left_eV_per_angstrom": 0.119, "dopants": {"P": {"effective_coordination_number": 3.96, "oxygen_bond_angstrom": 1.537, "share_of_its_oxygens_on_Si": 0.25, "share_of_its_oxygens_on_Hf": 0.44}, "Zr": {"effective_coordination_number": 5.21, "oxygen_bond_angstrom": 2.067, "share_of_its_oxygens_on_Si": 0.18, "share_of_its_oxygens_on_Hf": 0.55}}, "Si_O_Si_bridges": 43, "oxygens_on_one_Si": 10, "O_O_bonds": 0}, "structure_from_the_learned_potentials": {"cell_angstrom": [10.5, 10.5, 30.0], "elements": "Si O Si O O O O O O Si O O O O Si Si O Si O Si O O O O Si O Si Si O O Si O O Si Si Si O O O Si O Si O O O Si Si Si Si O O O O O O O O O O O Si Si O O Si O O Si O O O O Hf O O O O O O O O O O O Hf Hf Hf O Hf O O O O O Hf Hf O O Hf O Hf O O O Hf O O O O Hf Hf O O Hf O O O O Hf Hf O O Hf Hf O O Hf O O Hf O O O Hf Hf O O O Hf O Hf O Hf O O P O O O O O O O O P O O O Zr O Zr O P O Zr Zr P O O O", "tags": "11101010110010101110000110000110000010011010110111100110111000100001110011112122211211121222111221212222121122212221211121121112211112211221222211111111111111111111111111", "positions_angstrom": [[6.534, 9.329, 11.019], [0.787, 0.407, 10.526], [0.419, 8.106, 13.352], [9.895, 1.526, 6.273], [6.773, 2.75, 18.135], [2.95, 8.216, 5.551], [1.19, 6.883, 14.012], [3.954, 6.67, 8.976], [8.329, 1.653, 16.42], [9.606, 1.076, 17.328], [7.539, 0.433, 5.504], [5.524, 9.154, 5.476], [9.415, 7.657, 13.05], [8.316, 4.594, 7.916], [1.87, 9.784, 11.094], [4.426, 3.384, 8.799], [5.708, 4.232, 12.187], [7.204, 4.582, 9.089], [1.327, 2.888, 10.701], [0.412, 2.685, 6.816], [1.203, 8.597, 7.462], [1.874, 0.763, 8.44], [1.94, 2.366, 6.4], [6.729, 5.814, 10.109], [8.414, 6.998, 11.987], [10.326, 4.081, 6.251], [7.068, 9.426, 5.946], [8.041, 10.284, 8.546], [0.317, 2.795, 8.445], [5.358, 8.677, 10.126], [1.529, 4.083, 11.787], [9.375, 7.399, 7.496], [2.1, 6.208, 7.045], [9.219, 7.242, 5.879], [4.06, 9.236, 6.206], [2.875, 1.327, 7.25], [0.761, 5.51, 11.647], [3.12, 4.274, 8.47], [8.546, 5.795, 5.554], [6.979, 4.82, 11.42], [5.992, 10.378, 12.104], [1.636, 7.568, 6.272], [7.306, 8.112, 11.726], [5.764, 4.244, 8.446], [7.67, 3.682, 10.417], [4.395, 3.354, 11.854], [8.265, 1.59, 6.382], [4.075, 8.315, 9.24], [0.276, 6.48, 10.381], [4.491, 2.824, 10.325], [7.612, 10.105, 10.065], [0.289, 7.352, 5.346], [3.415, 0.221, 6.207], [9.187, 6.433, 10.663], [2.776, 8.954, 10.001], [9.588, 9.929, 8.21], [7.765, 5.627, 12.576], [0.537, 4.356, 15.629], [1.11, 8.668, 12.023], [7.849, 1.303, 7.96], [10.303, 8.498, 8.26], [2.657, 5.803, 8.52], [1.268, 5.788, 9.329], [7.112, 9.356, 7.578], [8.732, 4.411, 6.373], [4.313, 8.902, 7.757], [8.168, 8.371, 5.345], [1.039, 1.733, 9.541], [5.877, 7.85, 15.516], [0.207, 8.02, 9.752], [4.19, 2.051, 7.896], [7.878, 3.098, 5.88], [7.708, 9.466, 19.473], [7.799, 0.439, 21.016], [2.05, 3.682, 19.338], [6.633, 3.303, 15.64], [0.771, 4.214, 24.654], [4.478, 3.057, 19.945], [4.272, 4.214, 24.654], [0.772, 9.463, 24.655], [9.524, 1.805, 22.645], [2.789, 4.537, 14.786], [8.984, 0.703, 18.774], [7.772, 9.462, 24.654], [9.494, 7.021, 20.406], [3.98, 4.558, 18.562], [5.969, 6.887, 20.491], [4.273, 9.463, 24.654], [2.693, 7.144, 20.528], [6.023, 9.78, 22.835], [6.021, 1.807, 22.645], [9.523, 9.78, 22.834], [7.596, 2.951, 20.653], [2.189, 8.873, 19.819], [0.378, 4.121, 18.071], [2.522, 8.312, 24.225], [4.269, 7.023, 24.592], [1.825, 10.148, 16.272], [9.523, 3.063, 24.227], [9.476, 8.566, 19.236], [4.273, 5.648, 23.124], [7.774, 4.213, 24.655], [7.775, 7.021, 24.595], [4.274, 1.773, 24.602], [3.905, 9.819, 19.457], [2.522, 4.532, 22.836], [4.169, 9.34, 17.549], [4.404, 0.608, 15.246], [9.523, 4.527, 22.832], [6.023, 3.062, 24.228], [9.523, 8.312, 24.226], [5.947, 0.178, 19.224], [0.772, 7.021, 24.599], [4.274, 0.401, 23.129], [2.517, 7.058, 22.641], [4.232, 5.771, 21.056], [0.773, 1.772, 24.6], [0.807, 1.087, 20.899], [4.999, 7.577, 17.362], [4.83, 4.23, 15.336], [2.524, 1.81, 22.647], [4.155, 0.731, 21.035], [9.406, 1.713, 20.564], [2.522, 3.064, 24.229], [2.917, 1.027, 18.715], [4.562, 8.345, 20.688], [2.573, 2.064, 20.417], [6.024, 4.53, 22.837], [6.023, 7.056, 22.643], [5.966, 1.762, 20.432], [7.858, 5.732, 20.923], [3.746, 6.656, 18.743], [1.942, 5.324, 17.548], [7.774, 0.398, 23.127], [0.772, 5.65, 23.125], [9.84, 3.357, 19.632], [6.005, 5.225, 19.15], [7.773, 1.771, 24.597], [0.774, 0.4, 23.128], [9.562, 5.678, 18.832], [7.775, 5.647, 23.125], [9.526, 7.055, 22.643], [6.022, 8.313, 24.225], [2.524, 9.784, 22.838], [3.504, 7.367, 15.6], [7.535, 2.94, 16.82], [2.859, 0.057, 12.108], [3.112, 4.356, 11.896], [0.296, 2.132, 17.42], [1.025, 3.512, 13.278], [1.916, 2.205, 15.203], [0.654, 7.945, 16.516], [7.607, 8.181, 20.926], [3.95, 3.123, 16.908], [0.583, 9.37, 15.986], [4.436, 8.469, 13.517], [9.879, 10.134, 16.589], [4.961, 5.974, 14.129], [3.172, 1.166, 16.61], [0.851, 6.293, 20.909], [4.428, 0.207, 13.26], [4.907, 5.45, 16.804], [4.742, 7.429, 14.561], [8.569, 4.034, 17.171], [1.767, 6.338, 15.821], [7.875, 4.423, 19.288], [1.538, 3.585, 14.74], [4.358, 2.29, 13.056], [0.325, 9.342, 14.454], [6.486, 7.938, 18.639]]}, "structure_after_r2SCAN": {"cell_angstrom": [10.5, 10.5, 30.0], "elements": "Si O Si O O O O O O Si O O O O Si Si O Si O Si O O O O Si O Si Si O O Si O O Si Si Si O O O Si O Si O O O Si Si Si Si O O O O O O O O O O O Si Si O O Si O O Si O O O O Hf O O O O O O O O O O O Hf Hf Hf O Hf O O O O O Hf Hf O O Hf O Hf O O O Hf O O O O Hf Hf O O Hf O O O O Hf Hf O O Hf Hf O O Hf O O Hf O O O Hf Hf O O O Hf O Hf O Hf O O P O O O O O O O O P O O O Zr O Zr O P O Zr Zr P O O O", "tags": "11101010110010101110000110000110000010011010110111100110111000100001110011112122211211121222111221212222121122212221211121121112211112211221222211111111111111111111111111", "positions_angstrom": [[6.551, 9.31, 11.022], [0.812, 0.433, 10.533], [0.454, 8.144, 13.338], [9.895, 1.526, 6.273], [6.883, 2.87, 18.093], [2.95, 8.216, 5.551], [1.274, 6.958, 14.002], [3.954, 6.67, 8.976], [8.448, 1.762, 16.398], [9.708, 1.171, 17.315], [7.539, 0.433, 5.504], [5.524, 9.154, 5.476], [9.467, 7.644, 13.017], [8.316, 4.594, 7.916], [1.906, 9.812, 11.084], [4.426, 3.384, 8.799], [5.734, 4.234, 12.199], [7.206, 4.566, 9.091], [1.349, 2.916, 10.694], [0.412, 2.685, 6.816], [1.203, 8.597, 7.462], [1.874, 0.763, 8.44], [1.94, 2.366, 6.4], [6.746, 5.799, 10.113], [8.446, 6.983, 11.976], [10.326, 4.081, 6.251], [7.068, 9.426, 5.946], [8.041, 10.284, 8.546], [0.317, 2.795, 8.445], [5.361, 8.674, 10.137], [1.571, 4.116, 11.773], [9.375, 7.399, 7.496], [2.1, 6.208, 7.045], [9.219, 7.242, 5.879], [4.06, 9.236, 6.206], [2.875, 1.327, 7.25], [0.802, 5.546, 11.638], [3.12, 4.274, 8.47], [8.546, 5.795, 5.554], [7.006, 4.805, 11.421], [6.036, 10.372, 12.113], [1.636, 7.568, 6.272], [7.322, 8.086, 11.724], [5.764, 4.244, 8.446], [7.67, 3.659, 10.412], [4.417, 3.371, 11.841], [8.265, 1.59, 6.382], [4.082, 8.314, 9.241], [0.28, 6.477, 10.362], [4.512, 2.823, 10.32], [7.622, 10.085, 10.064], [0.289, 7.352, 5.346], [3.415, 0.221, 6.207], [9.195, 6.402, 10.642], [2.778, 8.955, 9.985], [9.588, 9.929, 8.21], [7.812, 5.605, 12.569], [0.641, 4.43, 15.606], [1.135, 8.714, 12.013], [7.849, 1.303, 7.96], [10.303, 8.498, 8.26], [2.657, 5.803, 8.52], [1.258, 5.783, 9.307], [7.112, 9.356, 7.578], [8.732, 4.411, 6.373], [4.313, 8.902, 7.757], [8.168, 8.371, 5.345], [1.054, 1.75, 9.542], [5.95, 7.927, 15.503], [0.199, 8.02, 9.755], [4.19, 2.051, 7.896], [7.878, 3.098, 5.88], [7.851, 9.526, 19.477], [7.953, 0.498, 21.022], [2.219, 3.759, 19.33], [6.771, 3.423, 15.602], [0.925, 4.276, 24.662], [4.639, 3.103, 19.935], [4.427, 4.276, 24.662], [0.926, 9.525, 24.663], [9.678, 1.867, 22.653], [2.893, 4.601, 14.762], [9.099, 0.794, 18.764], [7.926, 9.524, 24.662], [9.64, 7.091, 20.41], [4.15, 4.597, 18.562], [6.114, 6.952, 20.502], [4.428, 9.524, 24.662], [2.838, 7.2, 20.531], [6.177, 9.842, 22.843], [6.175, 1.869, 22.653], [9.678, 9.841, 22.842], [7.741, 3.001, 20.63], [2.329, 8.933, 19.847], [0.505, 4.202, 18.088], [2.676, 8.374, 24.233], [4.423, 7.084, 24.6], [1.904, 10.216, 16.189], [9.678, 3.125, 24.235], [9.623, 8.641, 19.243], [4.427, 5.71, 23.132], [7.929, 4.275, 24.663], [7.929, 7.083, 24.603], [4.428, 1.835, 24.609], [4.041, 9.875, 19.466], [2.676, 4.594, 22.844], [4.28, 9.374, 17.563], [4.469, 0.653, 15.241], [9.678, 4.589, 22.84], [6.177, 3.124, 24.236], [9.678, 8.374, 24.234], [6.09, 0.244, 19.227], [0.927, 7.083, 24.606], [4.428, 0.462, 23.137], [2.671, 7.12, 22.649], [4.387, 5.827, 21.065], [0.928, 1.834, 24.608], [0.958, 1.168, 20.894], [5.125, 7.627, 17.375], [4.931, 4.304, 15.333], [2.679, 1.872, 22.654], [4.295, 0.792, 21.037], [9.556, 1.777, 20.564], [2.677, 3.126, 24.237], [3.046, 1.084, 18.714], [4.703, 8.401, 20.69], [2.722, 2.133, 20.415], [6.178, 4.592, 22.844], [6.178, 7.118, 22.651], [6.117, 1.806, 20.451], [8.006, 5.791, 20.927], [3.877, 6.691, 18.742], [2.015, 5.431, 17.542], [7.928, 0.46, 23.135], [0.926, 5.711, 23.133], [9.992, 3.432, 19.656], [6.152, 5.308, 19.155], [7.927, 1.833, 24.605], [0.928, 0.462, 23.136], [9.694, 5.748, 18.841], [7.929, 5.709, 23.133], [9.68, 7.117, 22.651], [6.177, 8.375, 24.232], [2.678, 9.846, 22.845], [3.588, 7.391, 15.624], [7.662, 3.056, 16.789], [2.92, 0.075, 12.075], [3.154, 4.396, 11.853], [0.416, 2.21, 17.414], [1.11, 3.554, 13.273], [2.014, 2.275, 15.203], [0.717, 8.03, 16.499], [7.755, 8.248, 20.93], [4.059, 3.184, 16.886], [0.643, 9.446, 15.948], [4.459, 8.514, 13.532], [9.961, 10.23, 16.568], [5.051, 6.043, 14.124], [3.248, 1.23, 16.609], [0.995, 6.352, 20.917], [4.472, 0.23, 13.258], [5.062, 5.499, 16.806], [4.806, 7.486, 14.573], [8.704, 4.136, 17.161], [1.821, 6.407, 15.822], [8.017, 4.487, 19.29], [1.643, 3.653, 14.729], [4.364, 2.299, 13.028], [0.323, 9.392, 14.427], [6.608, 8.017, 18.641]]}, "run_times": ["melt and quench of 2 cells with the learned potential PET-MAD, 64 runs (170 atoms): 2,089 to 5,265 s each on 4 vCPUs (AMD EPYC, Intel Xeon).", "r²SCAN relaxation, 128 runs (170 atoms): 126 to 1,198 s each on 16 vCPUs (AMD EPYC, Intel Xeon).", "HSE06 single point, 4 runs (170 atoms): 763 to 935 s each on 16 vCPUs (Intel Xeon)."]}